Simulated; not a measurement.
{"formula": "TlCeW2O8", "space_group": "C2/c", "property": "orbital make-up of the electronic states", "method": {"name": "r²SCAN+U (U = 1 eV on Ce and 3 eV on W), with Löwdin's projections of the states", "program": "dft", "known_error": "We haven't tested it with a U on an f shell, and without a U another choice of orbitals often changes a share by 10 to 60% of itself, and typically moves a centre by 0.1 eV, or by 0.3 for an early metal's d and 0.7 for a metal's p."}, "notes": ["The DFT code projects the states on free atoms' orbitals, made orthogonal by Löwdin's method, and our own script averages over energy, so counts and shares are approximate.", "A shell's centre is the mean energy of the middle 80% of its filled states, over all its element's atoms, and its marks are the means around their 10% and 90% points. Its count includes its share of the bonds, so a formally empty shell has one too.", "What a shell has below the lowest energy that is counted, as in the 2s bands of N, O and F, is left out, so its count can be short.", "Energies are from the valence-band top, and states are counted down to −12 eV, or −17 for Tl 6s. A shell may have gaps between its marks, so its centre is a mean and needn't be a level. Weight in a distant band can pull a mark far out, and the centre too.", "The U lowers the filled states of the shell that it acts on and raises the empty ones, so these figures depend on its size.", "The shares of the highest filled and the lowest empty state are means over any states that are degenerate with them. Those within 0.3 eV can differ, since a flatter band nearby can outweigh that state.", "The rest of the states lies in shells that aren't named, such as most elements' outer s, or in no orbital, as between the atoms. Most metals' empty p shells aren't projected on, so their neighbours' counts and shares take in part of that weight.", "The d shell of Ce is wide enough to take in part of the neighbours' states, so its weight in the filled states can be too high.", "These states are calculated without spin–orbit coupling, which would split Ce 4f, Tl 6p and W 5d.", "The remaining notes are on the crystal's structure and ground state.", "In our tests on UO₂, CeO₂ and CeF₃, the gap in r²SCAN+U was about 1 to 3 eV too narrow (against the measured gaps in Chen and Kaltsoyannis, J. Phys. Chem. C 126, 11426, 2022; Lukens et al., Chemical Science, 2023; and Itoh et al., Journal of Luminescence, 2009).", "With spin–orbit coupling a gap in r²SCAN+U is usually too narrow, so it needn't be nearer the real one than the gap without.", "r²SCAN+U can choose the wrong magnetic order, or give one to a crystal that really has none."], "caution": "The crystal's structure or ground state is in some doubt; see the notes after the results.", "structure": {"cell": {"a": 10.926, "b": 10.78, "c": 7.622, "beta": 130.55}, "sites": [["Tl", "4e", 0, 0.2087, 0.25], ["Ce", "4e", 0, 0.7751, 0.25], ["W", "8f", 0.1922, 0.4988, 0.7309], ["O", "8f", 0.0242, 0.3952, 0.9759], ["O", "8f", 0.1342, 0.0773, 0.6899], ["O", "8f", 0.1862, 0.4322, 0.4391], ["O", "8f", 0.2324, 0.1548, 0.1382]], "relaxed_in": "r²SCAN+U (U = 1 eV on Ce and 3 eV on W)", "starting_structure": "a calculated one from the Materials Project"}, "values": {"filled_shells": {"Tl 6s": {"electrons_per_atom": 1.9, "centre_eV": -4.8, "lower_mark_eV": -7.5, "upper_mark_eV": -2.9}, "Tl 6p": {"electrons_per_atom": 0.4, "centre_eV": -5.35, "lower_mark_eV": -7.4, "upper_mark_eV": -3.4}, "Ce 5d": {"electrons_per_atom": 1.1, "centre_eV": -5.51, "lower_mark_eV": -7.6, "upper_mark_eV": -3.5}, "Ce 4f": {"electrons_per_atom": 1.2, "centre_eV": -0.3, "lower_mark_eV": -3.9, "upper_mark_eV": 0.0}, "W 5d": {"electrons_per_atom": 3.0, "centre_eV": -6.52, "lower_mark_eV": -7.8, "upper_mark_eV": -4.5}, "O 2p": {"electrons_per_atom": 4.8, "centre_eV": -4.85, "lower_mark_eV": -7.3, "upper_mark_eV": -3.2}}, "shares_within_0.3_eV_of_the_valence_band_top_percent": {"Ce 4f": 97, "O 2p": 1, "W 5d": 1}, "shares_within_0.3_eV_of_the_conduction_band_bottom_percent": {"W 5d": 59, "O 2p": 19, "Tl 6p": 8, "Ce 5d": 5, "Ce 4f": 5, "the rest": 3}, "shares_of_the_highest_filled_state_percent": {"Ce 4f": 98, "O 2p": 2}, "shares_of_the_lowest_empty_state_percent": {"W 5d": 59, "O 2p": 17, "Tl 6p": 11, "Ce 5d": 8, "Ce 4f": 2, "the rest": 3}}, "ground_state": {"method": "r²SCAN+U", "program": "dft", "energy_above_hull_meV_per_atom": 0, "magnetic_order": "antiferromagnetic", "kind_of_order_is_decided_in_this_method": false}, "notes_on_the_results": {"notes": ["The remaining notes are on the crystal's structure and ground state.", "Learned potentials relaxed some other structures of this formula and put them higher, and DFT didn't calculate them, so one may still be lower.", "The magnetic order is undecided, since the lowest states are too close to rank with confidence.", "The gap depends on the order: in r²SCAN+U and on the same k-points, another state, with a net moment of 1.0 μB per formula unit, has a gap that is 0.05 eV narrower.", "The electrons with a U may settle in several states, and this is the lowest that a search found in this cell."]}, "run_times": {"this_property": ["r²SCAN+U single point with density of states (24 atoms, 80 k-points, 810-point k-mesh for the density of states, spin-polarised): 9.9 min on 16 vCPUs (Intel Xeon)."]}}